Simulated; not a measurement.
{"formula": "SrB2S4", "space_group": "P2_1/c", "property": "point defect", "of": {"defect": "Sr vacancy"}, "method": {"name": "HSE06 supercell at one k-point, with the atoms held where r²SCAN left them after a search in PBEsol, and corrected for its size", "program": "VASP 6.6.1, with our DFT code for the band gap and the permittivities, and pydefect 0.10.1 for the correction", "known_error": "This sort of defect wasn't checked systematically, but donors' levels deeper than 0.1 eV were 0.3 eV from measured ones on average, and anion vacancies' 0.5 eV; it binds localised holes less deeply than our study in r²SCAN, by up to 2 eV in the widest gaps."}, "notes": ["Charges from +4 to −2 were calculated, in a supercell of 84 atoms whose images lie 10.3 Å apart. There, at one mean-value k-point, away from Γ, VASP relaxed 65 defect structures with PBEsol, and then, with r²SCAN, the best at each charge that the defect held. A relaxation stops, often at its first step in the second functional, once it is predicted to gain under 4 meV more in the first or 8 meV in the second, and that gain is counted. One that runs out of steps may have up to 50 meV left. The size correction (after Kumagai and Oba) uses a static permittivity of 8.4 to 10.9 by axis.", "VASP then ran HSE06 on six of the defect's structures and on the perfect cell, with the atoms held. Those are the states that were stable in r²SCAN or might become so, and the hybrid hasn't tested any other charge. The valence-band top is the perfect cell's highest level, moved by r²SCAN's step from its k-point to the true top, and the gap of 3.8 eV is HSE06's by our DFT code.", "At a charge of 0 or above, the vacancy's holes can bond the anions around it in many ways. So further starting structures brought those anions together, or moved one towards the empty site. The most promising new structures, if any, were also relaxed in r²SCAN, and count where it finds them clearly lower. A still lower one isn't ruled out.", "Only the nearest neighbours are listed, so longer bonds may be left out.", "The remaining notes are on the crystal's structure and ground state.", "The gap in r²SCAN is typically 20 to 30% too narrow, by our tests."], "caution": "Some of these results are doubtful; see the notes after them.", "values": {"host_band_gap_eV": 3.83, "stable_charges": [2, 0, -2], "transition_levels": [{"charges": "+2/0", "above_valence_band_eV": 0.51, "below_conduction_band_eV": 3.31}, {"charges": "0/-2", "above_valence_band_eV": 0.92, "below_conduction_band_eV": 2.91}]}, "structure": {"cell": {"a": 6.512, "b": 14.204, "c": 6.12, "beta": 109.98}, "sites": [["Sr", "4e", 0.1889, 0.1032, 0.3043], ["B", "4e", 0.2709, 0.7278, 0.8202], ["B", "4e", 0.4657, 0.5839, 0.5689], ["S", "4e", 0.0857, 0.7389, 0.0062], ["S", "4e", 0.2673, 0.0075, 0.8563], ["S", "4e", 0.3708, 0.5998, 0.8301], ["S", "4e", 0.4724, 0.1957, 0.0609]], "relaxed_in": "r²SCAN", "starting_structure": "a measured one from the Crystallography Open Database"}, "ground_state": {"method": "r²SCAN", "program": "our DFT code", "energy_above_hull_meV_per_atom": 0, "magnetic_order": "none"}, "notes_on_the_results": {"notes": ["A hybrid can put a charge's structures and spins in another order than r²SCAN does, and tends to favour bonds between anions. So any other one that r²SCAN had relaxed was to be repeated too, if by r²SCAN's differences of energy it would come within 0.2 eV of being stable in HSE06, within 0.5 eV at a charge that HSE06 hadn't yet run, or within 0.8 eV where it has more such bonds than r²SCAN's choice. That added one run, at a charge of 0. For the charge of 0, another structure lies 0.03 eV below the first one that HSE06 ran, and takes its place. r²SCAN had put it 0.09 eV above its own choice.", "As the Fermi level rises through the gap, the defect's charge goes from +2 to 0, then −2. (+2/0) lies 0.51 eV above the valence-band top and 3.31 eV below the conduction-band bottom. It takes more than one electron at once (negative U), and there the charge +1 lies 0.50 eV higher. (0/−2) lies 0.92 eV above the valence-band top and 2.91 eV below the conduction-band bottom. It takes more than one electron at once (negative U), and there the charge −1 lies 0.13 eV higher.", "Counting from the valence-band top, the study from r²SCAN's energies, in the same gap, has (+2/0) at 0.51 eV; (0/−1) unsettled at 0.74 eV; (−1/−2) at 1.09 eV. That study's energy at a charge of −1 isn't plain r²SCAN's, whose self-interaction tends to spread a carrier. The trapped hole's energy is taken from its orbital, as calculated in the same structure without that carrier.", "At a charge of −2, its 9 nearest S (at first 2.97 to 3.51 Å away) move by up to 0.1 Å outwards and 0.2 Å inwards. At a charge of 0, its 9 nearest S (at first 2.97 to 3.51 Å away) move by up to 0.2 Å outwards and 0.3 Å inwards, and two S have formed a bond of 2.07 Å. At a charge of +2, one S atom nearby moves 3.1 Å, into the empty site, and then has 2 S at 2.09 Å.", "With self-interaction taken out, the study in r²SCAN traps a hole 1.09 eV from the valence-band top, at a charge of −1. Methods can differ by half an eV or more on such a carrier, even on one structure.", "HSE06 often makes so wide a gap too narrow, by a few tenths of an eV or, in the widest, by over 2 eV, so levels may lie further from one edge or both than is given, and one just inside the true gap may be missed."]}, "run_times": {"this_property": ["Our DFT code, r²SCAN single point (28 atoms, 20 k-points): 17 s on 4 vCPUs (AMD EPYC).", "Our DFT code, HSE06 single point with band energies (28 atoms, 12 k-points, bands at 1 k-point): 1.8 min on 16 vCPUs (AMD EPYC).", "Our DFT code, r²SCAN single point with band energies (28 atoms, 40 k-points, bands at 4 k-points): 12 s on 16 vCPUs (AMD EPYC).", "Our DFT code, r²SCAN DFPT Γ-point phonons, permittivity and Born charges with their ground state (28 atoms, 20 k-points, 80-point k-mesh for the density and further k-points of its own for the field's response): 2.5 min on 16 vCPUs (AMD EPYC).", "pydefect, finite-size charge corrections, 57 runs: 2 to 9 s each on 4 vCPUs, summing to 3.0 min.", "Its runs, timed or not, include those on the perfect crystal, and the semilocal search for the defect's structures."]}}